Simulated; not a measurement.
{"material": "amorphous Ti₆₈Nb₃₂ oxide", "family": "optical oxide films and glasses", "design": {"base": "Ti", "second": "Nb", "second_percent": 32, "third": null, "third_percent": 0, "fourth": null, "fourth_percent": 0}, "nominal_atomic_percent": {"Nb": 10.13, "O": 68.35, "Ti": 21.52}, "method": "One cell of this glass, which learned potentials quenched from the melt and DFT then relaxed. One cell's values scatter about the glass's. Springs kept the hot anions from pairing. So fast a quench leaves more disorder than a real glass has, and the composition may really crystallise or unmix. VASP then calculated the cells in r²SCAN+rVV10 at one k-point, without spin. A cell counts as relaxed if no force is over 0.15 eV/Å. A learned potential proposes how the ions follow a strain or a field, and directions in which it slides are pinned. That can leave one cell's modulus a fifth too high. The moduli are Voigt's averages, an upper bound. Neighbours are counted within 1.32 times the cation's usual distance to its three nearest anions, and their means are over the cations. The mean bond length averages each kind of bond's median. The formation energy is from the elements' crystals and molecules, whose runs had their own cutoff and k-meshes, with no correction. The electrons' responses are plain r²SCAN's. The spectrum is of independent electrons on a finer mesh, with the empty bands raised by HSE06's shift. Tauc's line is fitted where α is 30,000 to 200,000 per cm, and no gap is given where it ends well below the cells' lowest transitions. The index is at 633 nm, from ε∞ in a finite field, with that spectrum's dispersion.", "check_against_measurements": {"summary": "Against measurements on dense films and bulk glasses of oxides and oxynitrides, this method's mean error, and its root-mean-square error in a change, were: density 1% low and 5% (45 cases); Young's modulus 18% low and 21% (29 cases); index 1% high and 3% (34 cases); dielectric constant κ 3% low and 37% (76 cases); Tauc gap 13% low and 23% (31 cases, and 1 with no value). Over amorphous materials of all sorts, they were 1% high and 2% for 50 bond lengths, and 1% high and 13% for 53 coordination numbers. No formation energy or thermal conductivity was compared.", "properties": {"density": {"bar": "met", "least_change_taken_as_resolved": "12%"}, "Young's modulus": {"bar": "missed, with an error in a change of 21% (23% among films), against a bar of 11% and 64% for predicting no change", "least_change_taken_as_resolved": "26%"}, "refractive index": {"bar": "missed, with an error in a change of 4.1% among films, against a bar of 3.5% and 19% for predicting no change", "least_change_taken_as_resolved": "7%"}, "dielectric constant κ": {"bar": "missed, with an error in a change of 37% (45% among films), against a bar of 15% and 90% for predicting no change", "least_change_taken_as_resolved": "57%"}, "Tauc gap": {"bar": "missed, with an error in a change of 23%, against a bar of 9% and 39% for predicting no change", "least_change_taken_as_resolved": "26%"}, "mean bond length": {"bar": "missed, with an error in a change of 2.7% among films, against a bar of 2% and 22% for predicting no change", "least_change_taken_as_resolved": "4%"}, "mean coordination number": {"bar": "missed, with an error in a change of 13% (15% among films), against a bar of 10% and 69% for predicting no change", "least_change_taken_as_resolved": "17%"}}}, "atoms_in_the_cell": {"Nb": 10, "O": 67, "Ti": 21}, "density_g_per_cm3": 4.018, "youngs_modulus_gpa": 92.548, "mean_coordination": 5.71, "mean_bond_length_angstrom": 1.961, "formation_energy_ev_per_atom": -3.115, "static_dielectric_constant": 26.811, "refractive_index": 2.299, "tauc_gap_ev": 4.025, "bulk_modulus_gpa": 64.377, "shear_modulus_gpa": 36.714, "electronic_dielectric_constant": 4.976, "hse06_gap_between_levels_at_gamma_ev": 3.833, "failures": [], "structure_from_the_learned_potential": {"cubic_cell_side_angstrom": 10.746, "positions_angstrom": {"Nb": [[2.169, 6.611, 9.522], [5.393, 1.932, 2.289], [1.106, 3.824, 10.583], [6.345, 7.975, 6.476], [4.449, 9.786, 3.974], [6.999, 0.834, 10.144], [4.186, 5.912, 5.675], [3.286, 3.466, 8.129], [7.252, 9.201, 2.123], [10.354, 9.718, 6.129]], "O": [[4.863, 4.15, 9.109], [7.688, 7.67, 3.555], [2.14, 3.919, 3.886], [4.027, 7.042, 9.759], [5.944, 3.06, 4.301], [10.734, 3.329, 5.18], [6.104, 0.908, 5.967], [8.79, 4.846, 0.567], [9.076, 7.274, 9.626], [9.7, 6.741, 2.081], [4.676, 5.861, 1.552], [3.409, 10.108, 8.243], [6.688, 10.047, 0.593], [1.102, 4.336, 1.689], [6.993, 2.885, 1.981], [4.143, 1.953, 7.284], [8.245, 1.785, 4.321], [0.618, 5.227, 9.537], [3.736, 0.629, 3.083], [6.019, 9.292, 7.703], [1.577, 3.251, 6.992], [5.416, 8.59, 2.709], [10.374, 2.754, 10.645], [8.5, 10.129, 6.034], [2.726, 5.305, 7.931], [8.877, 8.685, 0.858], [6.635, 5.725, 10.073], [8.549, 10.189, 3.268], [2.136, 6.547, 2.742], [10.737, 5.844, 6.949], [0.262, 5.704, 4.221], [7.604, 2.618, 10.128], [10.193, 8.029, 4.829], [5.866, 6.073, 7.282], [4.25, 5.492, 3.808], [2.342, 1.513, 5.092], [4.219, 4.111, 6.213], [10.562, 0.462, 4.784], [6.841, 7.328, 1.305], [8.516, 5.081, 4.64], [8.942, 1.163, 1.41], [6.931, 5.193, 2.783], [6.173, 0.243, 3.143], [2.921, 4.987, 0.128], [10.022, 8.743, 7.825], [6.778, 3.387, 7.122], [0.739, 1.88, 2.812], [3.134, 8.551, 3.923], [6.191, 9.282, 5.037], [8.487, 10.665, 9.411], [0.207, 9.536, 10.617], [4.169, 7.703, 6.636], [0.787, 8.836, 2.767], [9.371, 3.31, 2.736], [3.937, 10.164, 5.827], [1.454, 8.935, 5.749], [8.431, 5.207, 8.171], [0.475, 0.362, 7.165], [2.309, 6.262, 5.463], [5.899, 0.891, 8.758], [3.799, 3.035, 2.265], [1.285, 7.29, 0.262], [1.827, 7.9, 8.266], [8.106, 7.389, 6.635], [5.781, 6.777, 4.914], [2.341, 2.722, 9.568], [5.364, 1.422, 0.588]], "Ti": [[5.845, 6.558, 2.957], [0.802, 1.715, 5.944], [8.271, 6.558, 0.469], [8.722, 3.036, 0.779], [9.344, 6.685, 7.808], [2.444, 2.073, 3.364], [0.262, 4.044, 3.412], [7.412, 0.166, 4.813], [6.663, 4.832, 8.322], [4.84, 0.078, 7.435], [2.82, 8.891, 7.012], [5.574, 2.692, 6.073], [1.376, 7.664, 4.108], [4.811, 5.611, 10.492], [0.05, 8.233, 1.284], [2.99, 5.1, 2.301], [7.65, 3.765, 3.726], [9.585, 1.197, 3.072], [9.534, 9.217, 9.662], [9.146, 6.718, 3.92], [1.071, 4.847, 6.014]]}}, "structure_relaxed_by_dft": {"cubic_cell_side_angstrom": 10.75, "positions_angstrom": {"Nb": [[2.156, 6.591, 9.498], [5.399, 1.951, 2.329], [1.131, 3.804, 10.605], [6.363, 7.989, 6.461], [4.457, 9.799, 3.975], [7.002, 0.832, 10.158], [4.179, 5.924, 5.694], [3.286, 3.467, 8.109], [7.263, 9.213, 2.139], [10.353, 9.705, 6.112]], "O": [[4.851, 4.172, 9.087], [7.693, 7.674, 3.565], [2.133, 3.935, 3.934], [4.025, 7.014, 9.706], [5.943, 3.06, 4.288], [10.745, 3.348, 5.186], [6.102, 0.915, 5.976], [8.767, 4.848, 0.58], [9.097, 7.274, 9.634], [9.699, 6.721, 2.081], [4.677, 5.885, 1.54], [3.413, 10.113, 8.239], [6.704, 10.052, 0.603], [1.14, 4.317, 1.716], [7.02, 2.899, 1.995], [4.143, 1.953, 7.271], [8.237, 1.791, 4.314], [0.642, 5.186, 9.52], [3.761, 0.67, 3.129], [6.025, 9.295, 7.691], [1.571, 3.229, 7.011], [5.414, 8.593, 2.708], [10.385, 2.76, 10.674], [8.481, 10.1, 6.058], [2.719, 5.317, 7.842], [8.875, 8.675, 0.865], [6.635, 5.732, 10.058], [8.551, 10.182, 3.289], [2.142, 6.543, 2.739], [0.006, 5.855, 6.94], [0.269, 5.737, 4.224], [7.606, 2.621, 10.144], [10.191, 8.035, 4.834], [5.873, 6.072, 7.246], [4.262, 5.475, 3.815], [2.313, 1.518, 5.114], [4.216, 4.104, 6.205], [10.534, 0.461, 4.799], [6.834, 7.331, 1.31], [8.533, 5.078, 4.654], [8.933, 1.165, 1.426], [6.933, 5.207, 2.812], [6.18, 0.241, 3.138], [2.928, 4.98, 0.124], [10.018, 8.728, 7.819], [6.767, 3.381, 7.127], [0.753, 1.857, 2.813], [3.122, 8.574, 3.918], [6.201, 9.315, 5.014], [8.483, 10.669, 9.418], [0.204, 9.518, 10.612], [4.172, 7.713, 6.644], [0.767, 8.81, 2.748], [9.394, 3.318, 2.752], [3.942, 10.167, 5.824], [1.452, 8.932, 5.75], [8.44, 5.215, 8.17], [0.475, 0.342, 7.162], [2.315, 6.289, 5.451], [5.893, 0.886, 8.769], [3.791, 3.051, 2.278], [1.282, 7.248, 0.251], [1.808, 7.901, 8.267], [8.112, 7.373, 6.631], [5.731, 6.844, 4.908], [2.374, 2.738, 9.579], [5.393, 1.429, 0.626]], "Ti": [[5.833, 6.571, 2.963], [0.777, 1.726, 5.972], [8.251, 6.567, 0.467], [8.724, 3.049, 0.787], [9.365, 6.695, 7.806], [2.436, 2.093, 3.392], [0.264, 4.084, 3.422], [7.419, 0.152, 4.841], [6.674, 4.842, 8.31], [4.842, 0.091, 7.437], [2.817, 8.896, 7.016], [5.572, 2.7, 6.061], [1.391, 7.673, 4.1], [4.808, 5.611, 10.485], [0.039, 8.19, 1.267], [3.018, 5.099, 2.304], [7.669, 3.764, 3.723], [9.59, 1.203, 3.081], [9.539, 9.216, 9.651], [9.15, 6.716, 3.927], [1.104, 4.851, 6.029]]}}, "run_times": ["melt and quench on the learned potential PET-MAD-S 1.6 (with VASP's single points, to correct its pressure), 6 runs (98 to 101 atoms): 5,033 to 6,999 s each on 4 vCPUs (AMD EPYC, Intel Xeon).", "r²SCAN+rVV10 relaxation in VASP, 6 runs (98 to 101 atoms): 640 to 1,915 s each on 16 vCPUs (AMD EPYC).", "r²SCAN response to a field in VASP, 4 runs (98 to 101 atoms): 1,493 to 2,691 s each on 16 vCPUs (AMD EPYC, Intel Xeon).", "r²SCAN response to a field in VASP (again, by damped steps, as the Born charges had missed their sum rule) (98 atoms): 2,204 s on 16 vCPUs (Intel Xeon).", "r²SCAN+rVV10 force constants in VASP, 4 runs (98 to 101 atoms): 825 to 1,284 s each on 16 vCPUs (AMD EPYC).", "r²SCAN+rVV10 elastic constants in VASP, 6 runs (98 to 101 atoms): 1,148 to 2,426 s each on 16 vCPUs (AMD EPYC).", "HSE06 levels in VASP, 4 runs (98 to 101 atoms): 238 to 337 s each on 16 vCPUs (AMD EPYC, Intel Xeon).", "r²SCAN optical spectrum in VASP, 4 runs (98 to 101 atoms): 577 to 1,075 s each on 16 vCPUs (AMD EPYC, Intel Xeon)."]}